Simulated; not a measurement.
{"formula": "LaY2C6", "space_group": "C2/m", "property": "electric field gradients and quadrupole couplings", "method": {"name": "r²SCAN", "program": "dft", "known_error": "In our tests on 74 crystals, 83 quadrupole couplings of various elements lay typically 10% from the measured ones, and within 25% four times in five, though small ones can be far off."}, "notes": ["The gradients are for atoms at rest. Vzz is the tensor's principal value of largest size. A coupling is the size of eQVzz/h, for the isotope's tabulated quadrupole moment Q (Stone, IAEA, INDC(NDS)-0833, 2021). A site's number counts its element's sites in the structure's order."], "caution": "Some of these results are doubtful; see the notes after them.", "structure": {"cell": {"a": 7.408, "b": 3.746, "c": 9.799, "beta": 98.54}, "sites": [["La", "2a", 0, 0, 0], ["Y", "4i", 0.3326, 0, 0.3391], ["C", "4i", 0.0704, 0, 0.4685], ["C", "4i", 0.2649, 0, 0.8497], ["C", "4i", 0.4012, 0, 0.7814]], "relaxed_in": "r²SCAN", "starting_structure": "a calculated one from the Materials Project"}, "values": {"sites": {"La": {"Vzz_1e21_V_per_m2": -17.6, "asymmetry": 0.49, "Vzz_axis": "towards a neighbouring C", "isotope": "139La", "quadrupole_coupling_size_MHz": 87.7, "highest_NQR_line_MHz": 18.3}, "Y": {"Vzz_1e21_V_per_m2": -12.8, "asymmetry": 0.08}, "C1": {"Vzz_1e21_V_per_m2": -6.08, "asymmetry": 0.02}, "C2": {"Vzz_1e21_V_per_m2": -5.72, "asymmetry": 0.01}, "C3": {"Vzz_1e21_V_per_m2": -6.17, "asymmetry": 0.0}}}, "ground_state": {"method": "r²SCAN", "program": "dft", "energy_above_hull_meV_per_atom": 46, "magnetic_order": "none"}, "notes_on_the_results": {"notes": ["At Y, C1, C2 and C3, a coarser mesh of k-points may change the gradient by up to a quarter, or by 0.04 × 10²¹ V/m² where it is small."]}, "run_times": {"this_property": ["r²SCAN single point with electric field gradients, 2 runs (9 atoms): 12 s (1,600 k-points) and 24 s (3,240 k-points) on 16 vCPUs (AMD EPYC)."]}}